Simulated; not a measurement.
{"formula": "RbNa2LiCl4", "space_group": "Cmcm", "property": "band gap", "method": {"name": "HSE06, without phonons or spin–orbit coupling, but for the values that name the coupling", "program": "dft"}, "values": {"band_gap_eV": 6.56, "gap_type": "direct", "valence_top_at": "Γ", "conduction_bottom_at": "Γ", "least_direct_gap_eV": 6.56, "band_gap_with_spin_orbit_eV": 6.54}, "structure": {"cell": {"a": 4.046, "b": 13.844, "c": 13.709}, "sites": [["Rb", "4c", 0, 0.1109, 0.25], ["Na", "8f", 0, 0.3704, 0.0477], ["Li", "4c", 0, 0.84, 0.25], ["Cl", "4a", 0, 0, 0], ["Cl", "4c", 0, 0.4273, 0.25], ["Cl", "8f", 0, 0.2578, 0.6153]], "relaxed_in": "r²SCAN+rVV10", "starting_structure": "a calculated one from the Alexandria database"}, "ground_state": {"method": "r²SCAN+rVV10", "program": "dft", "energy_above_hull_meV_per_atom": 13, "band_gap_eV": 5.86, "magnetic_order": "none"}, "notes_on_the_results": {"notes": ["The gap with spin–orbit coupling is HSE06's, less the 0.02 eV that the coupling takes from the gap in r²SCAN on this structure."], "on_the_method": {"known_error": "In our tests on 19 halides to which it gave over 6 eV, HSE06 was 2 eV narrower than the measured gap on average."}}, "run_times": {"this_property": ["HSE06 single point with band energies (16 atoms, 12 k-points, bands at 3 k-points): 19 s on 16 vCPUs (Intel Xeon).", "r²SCAN single point, 2 runs (16 atoms): 13 s (24 k-points) and 22 s (96 k-points) on 4 vCPUs (Intel Xeon).", "r²SCAN single point with band energies (16 atoms, 24 k-points, bands at 60 k-points): 5 s on 16 vCPUs (AMD EPYC).", "r²SCAN single point with band energies (16 atoms, 24 k-points, bands at 5 k-points): 13 s on 4 vCPUs (Intel Xeon).", "r²SCAN+SOC single point with band energies (16 atoms, 24 k-points, with a search for the band edges over many further k-points): 12 s on 16 vCPUs (Intel Xeon).", "Together these used 13 vCPU-minutes.", "Of these, the runs added for a study of the band edges with spin–orbit coupling (methods run: r²SCAN, r²SCAN+SOC) used 7.7 vCPU-minutes.", "A calculation may also rest on runs that weren't added for it."]}}